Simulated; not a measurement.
{"formula": "MgCd3O4", "space_group": "Pmmm", "property": "point defect", "of": {"defect": "O vacancy", "site": ["O", "1e", 0, 0.5, 0]}, "method": {"name": "HSE06 supercell at one k-point, with the atoms held where r²SCAN left them after a search in PBEsol, and corrected for its size", "program": "VASP 6.6.1, with our DFT code for the band gap and the permittivities, and pydefect 0.10.1 for the correction", "known_error": "Seven anion vacancies' levels were 0.5 eV from measured ones on average."}, "notes": ["A shallow level's depth isn't the hybrid's own, since the model takes its mass and permittivity from the study in r²SCAN.", "The remaining notes are on the crystal's structure and ground state.", "The gap of an oxide of Zn, Cd, In or tetravalent Sn in r²SCAN is often half the real one."], "caution": "Some of these results are doubtful; see the notes after them.", "structure": {"cell": {"a": 3.233, "b": 4.614, "c": 6.56}, "sites": [["Mg", "1a", 0, 0, 0], ["Cd", "1c", 0, 0, 0.5], ["Cd", "2t", 0.5, 0.5, 0.2448], ["O", "1e", 0, 0.5, 0], ["O", "1g", 0, 0.5, 0.5], ["O", "2s", 0.5, 0, 0.2247]], "relaxed_in": "r²SCAN", "starting_structure": "a calculated one from the Open Quantum Materials Database"}, "values": {"host_band_gap_eV": 1.29, "stable_charges": [2, 1, 0], "further_charges_may_be_stable": true, "transition_levels": [{"charges": "+2/+1", "above_valence_band_eV": 1.27, "below_conduction_band_eV": 0.01, "kind": "shallow donor"}, {"charges": "+1/0", "above_valence_band_eV": 1.29, "below_conduction_band_eV": 0.0, "kind": "shallow donor"}]}, "ground_state": {"method": "r²SCAN", "program": "our DFT code", "energy_above_hull_meV_per_atom": 66, "magnetic_order": "none"}, "notes_on_the_results": {"notes": ["Charges from +2 to 0 were calculated, in a supercell of 80 atoms whose images lie 10.3 Å apart. There, at one mean-value k-point, away from Γ, VASP relaxed seven defect structures with PBEsol, and then, with r²SCAN, the best at each charge that the defect held. A relaxation stops, often at its first step in the second functional, once it is predicted to gain under 4 meV more in the first or 8 meV in the second, and that gain is counted. One that runs out of steps may have up to 50 meV left. The size correction (after Kumagai and Oba) uses a static permittivity of 17 to 71 by axis. Of three sites it is on the one that is lowest at a charge of +2, by 0.33 and 0.33 eV in PBEsol. Its other charges were started only there, and on another site its levels may differ.", "VASP then ran HSE06 on two of the defect's structures and on the perfect cell, with the atoms held. Those are the states that were stable in r²SCAN or might become so, and the hybrid hasn't tested any other charge. The valence-band top is the perfect cell's highest level, moved by r²SCAN's step from its k-point to the true top, and the gap of 1.3 eV is HSE06's by our DFT code.", "As the Fermi level rises through the gap, the defect's charge goes from +2 to +1, then 0. (+2/+1) is shallow: no deeper state of its electron was found, and a hydrogen-like model with a calculated band mass of 0.19 free-electron masses binds it by roughly 0.013 eV. (+1/0) is shallow: no deeper state of its electron was found, and a hydrogen-like model with a calculated band mass of 0.19 free-electron masses binds it by under 0.01 eV. No negative state was found to be stable in the gap.", "Counting from the valence-band top, the study from r²SCAN's energies, in the same gap, has (+2/+1) shallow, about 0.013 eV from the conduction-band bottom by a hydrogen-like model; (+1/0) shallow, under 0.01 eV from the conduction-band bottom by a hydrogen-like model.", "At a charge of +2, its 4 nearest Cd (at first 2.28 Å away) move by under 0.05 Å on average, and its 2 nearest Mg (at first 2.31 Å away) move about 0.3 Å outwards.", "No run was made at a negative charge, since the search stops where PBEsol shows no level of the defect's own for more electrons, so such a state isn't ruled out.", "Another form of this crystal is 5 meV per atom lower, so this one may be unstable to a distortion that this supercell can't hold."]}, "run_times": {"this_property": ["Our DFT code, r²SCAN single point (8 atoms, 96 k-points): 7 s on 4 vCPUs (Intel Xeon).", "Our DFT code, HSE06 single point with band energies (8 atoms, 144 k-points, bands at 3 k-points): 56 s on 16 vCPUs (Intel Xeon).", "Our DFT code, r²SCAN single point with band energies (8 atoms, 250 k-points, bands at 4 k-points): 12 s on 4 vCPUs (Intel Xeon).", "Our DFT code, r²SCAN DFPT Γ-point phonons, permittivity and Born charges with their ground state (8 atoms, 360 k-points, further k-points of its own for the field's response): 77 s on 16 vCPUs (Intel Xeon).", "Our DFT code, r²SCAN DFPT Γ-point phonons with their ground state (8 atoms, 1,540 k-points): 74 s on 16 vCPUs (Intel Xeon).", "pydefect, finite-size charge corrections, 9 runs: 2 to 3 s each on 4 vCPUs, summing to 23 s.", "Its runs, timed or not, include those on the perfect crystal, and the semilocal search for the defect's structures."]}}